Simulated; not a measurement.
{"formula": "Ti2NiPtGe2", "space_group": "Pm", "property": "band gap", "method": {"name": "HSE06, without phonons or spin–orbit coupling, but for the values that name the coupling", "program": "dft", "known_error": "In our tests on eight compounds of Cr, Fe, Co or Ni without moments, HSE06's gap was always wider than the measured one, by 0.5 to 2.3 eV, about as much as it lay above plain r²SCAN's."}, "notes": ["The change that spin–orbit coupling makes to the gap is from HSE06 made self-consistent with it.", "Coordinates of k are in the reciprocal axes of the conventional cell."], "values": {"band_gap_eV": 0.76, "gap_type": "indirect", "valence_top_at": "Γ", "conduction_bottom_at": "zone-boundary point k = (0.5, 0.5, −0.5)", "least_direct_gap_eV": 1.0, "least_direct_gap_at": "Γ", "band_gap_with_spin_orbit_eV": 0.69, "least_direct_gap_with_spin_orbit_eV": 0.92}, "structure": {"cell": {"a": 7.11, "b": 4.085, "c": 13.583, "beta": 99.67}, "sites": [["Ti", "1a", 0, 0, 0], ["Ti", "1a", 0.239, 0, 0.7487], ["Ti", "1a", 0.4857, 0, 0.4847], ["Ti", "1a", 0.7517, 0, 0.2477], ["Ti", "1b", 0.2315, 0.5, 0.2454], ["Ti", "1b", 0.4762, 0.5, 0.992], ["Ti", "1b", 0.737, 0.5, 0.7437], ["Ti", "1b", 0.9869, 0.5, 0.4853], ["Ni", "1a", 0.0544, 0, 0.184], ["Ni", "1a", 0.2985, 0, 0.9328], ["Ni", "1a", 0.8025, 0, 0.4277], ["Ni", "1b", 0.2992, 0.5, 0.4263], ["Pt", "1a", 0.5477, 0, 0.6777], ["Pt", "1b", 0.0501, 0.5, 0.679], ["Pt", "1b", 0.5521, 0.5, 0.1826], ["Pt", "1b", 0.8016, 0.5, 0.9341], ["Ge", "1a", 0.1158, 0, 0.3679], ["Ge", "1a", 0.3542, 0, 0.1175], ["Ge", "1a", 0.6021, 0, 0.8713], ["Ge", "1a", 0.8596, 0, 0.6073], ["Ge", "1b", 0.1219, 0.5, 0.8725], ["Ge", "1b", 0.3578, 0.5, 0.6065], ["Ge", "1b", 0.616, 0.5, 0.3731], ["Ge", "1b", 0.8767, 0.5, 0.1249]], "relaxed_in": "r²SCAN", "starting_structure": "a calculated one from the Open Quantum Materials Database"}, "ground_state": {"method": "r²SCAN", "program": "dft", "energy_above_hull_meV_per_atom": 23, "band_gap_eV": 0.58, "band_gap_with_spin_orbit_eV": 0.48, "magnetic_order": "none"}, "run_times": {"this_property": ["HSE06 single point with band energies (24 atoms, 40 k-points, bands at 6 k-points): 93 s on 32 vCPUs (Intel Xeon).", "HSE06 single point (24 atoms, 8 k-points): 14 s on 16 vCPUs (AMD EPYC).", "HSE06+SOC single point (24 atoms, 8 k-points): 6.3 min on 32 vCPUs (Intel Xeon).", "Together these used 4.2 vCPU-hours."]}}